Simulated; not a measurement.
{"formula": "CdSnP2", "space_group": "I-42d", "property": "core-level binding energy in X-ray photoemission", "of": {"line": "P 2p3/2"}, "method": {"name": "HSE06 without the valence electrons' spin–orbit coupling, with a core electron taken out of one atom in a supercell of 64 atoms, and the valence electrons relaxed (ΔSCF)", "program": "dft", "known_error": "In our tests without moments, this calculation in HSE06 missed 25 measured lines of B to Ti by 0.45 eV on average, mostly on the low side."}, "notes": ["The hole leaves the supercell charged. The DFT code adds 0.17 eV for its periodic images, with the electrons' permittivity of 10.4 to 10.5 that it gives in r²SCAN.", "Counted from the valence band's top, an energy tells as much of that top as of the atom's charge, and a spectrum that is counted from the Fermi level would lie higher.", "The energies are the calculation's own, with no measured line to set their scale. In the supercell, the DFT code's search for a lower state of the electrons was off. Satellites, vibrations and surfaces are left out."], "caution": "The crystal's structure or ground state is in some doubt; see the notes after the results.", "values": {"binding_energy_from_the_valence_band_top_eV": 127.98, "counted_from": "the valence band's top"}, "structure": {"cell": {"a": 5.911, "c": 11.551}, "sites": [["Cd", "4a", 0, 0, 0], ["Sn", "4b", 0, 0, 0.5], ["P", "8d", 0.2571, 0.25, 0.125]], "relaxed_in": "r²SCAN+rVV10", "starting_structure": "a calculated one from the Materials Project"}, "ground_state": {"method": "r²SCAN+rVV10", "program": "dft", "energy_above_hull_meV_per_atom": 0, "magnetic_order": "none"}, "notes_on_the_results": {"notes": ["The same calculation in plain r²SCAN gives 130.03 eV. Part of that difference is the core's own, and alike in all of the element's crystals.", "The remaining notes are on the crystal's structure and ground state.", "At its size, the gap in r²SCAN+rVV10 is typically 20 to 40% too narrow, by our tests, and can be under half the real one."]}, "run_times": {"this_property": ["HSE06 single point (8 atoms, 72 k-points): 23 s on 16 vCPUs (AMD EPYC).", "r²SCAN DFPT permittivity and Born charges with their ground state (8 atoms, 147 k-points, 256-point k-mesh for the field's response in a reduced basis): 88 s on 16 vCPUs (AMD EPYC).", "pydefect, image-charge correction: 3 s on 4 vCPUs (AMD EPYC).", "HSE06 ΔSCF core-level binding energy from a ground state and a spin-polarised core-hole run (64 atoms, 9 k-points): 71 min on 32 vCPUs (Intel Xeon).", "r²SCAN+rVV10 single point (8 atoms, 72 k-points): 23 s on 4 vCPUs (AMD EPYC).", "r²SCAN single point (8 atoms, 72 k-points): 4 s on 4 vCPUs (AMD EPYC).", "r²SCAN ΔSCF core-level binding energy from a ground state and a spin-polarised core-hole run (64 atoms, 9 k-points): 91 s on 16 vCPUs (AMD EPYC).", "Together these used 39 vCPU-hours."]}}